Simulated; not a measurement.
{"title": "HF replacing CH₃ on (*O)₂Si(CH₃)₂, on amorphous SiO₂ with 4.1 Si–CH₃ per nm², at site 2", "sort": "exchange of an end group", "process": "chemical etching, by neutral molecules or atoms in a vacuum, with no ions, light or solvent", "equation": "(*O)₂Si(CH₃)₂ + HF(g) → (*O)₂SiF(CH₃) + CH₄(g)", "notation": "A star marks an atom that is bound to the rest of the solid, a dot a dangling bond, and (g) one molecule or atom in the gas.", "surface": "amorphous SiO₂ with 4.1 Si–CH₃ per nm². The values are those of this slab's site 2 alone, and a glass's other sites can differ widely, even with the same formula.", "molecules": ["HF, hydrogen fluoride"], "series": [{"series": "A molecule breaks one of a surface atom's bonds (the proton's relay: none; the surface: amorphous SiO₂ with 4.1 Si–CH₃ per nm²; the site: 2; the bond: to CH₃; the atom's end groups: (CH₃)₂; the atom's bonds to the solid: 2)", "what_changes": "the etchant", "here": "HF"}, {"series": "A molecule breaks one of a surface atom's bonds (the etchant: HF; the surface: amorphous SiO₂ with 4.1 Si–CH₃ per nm²; the site: 2; the bond: to CH₃; the atom's end groups: (CH₃)₂; the atom's bonds to the solid: 2)", "what_changes": "the proton's relay", "here": "none"}], "method": {"slab": "The slab was cut from a glass that the learned potential PET-MAD-S 1.6 quenched from the melt, and that r²SCAN+rVV10 relaxed to zero stress. Its lower part is held, and the cut bonds there are capped with H or OH. That potential chose which silanols to condense, and annealed the top, and r²SCAN+rVV10 then chose among several forms. CH₃ took the place of every silanol's OH, and one Si bears two. For this record DFT relaxed all but the 34 held atoms of the slab's 113 (Si₂₉C₆H₂₄O₅₄), in a periodic cell of 12.05 by 12.04 Å at 91° (1.45 nm²) that is 27.5 Å high. The cell's sides and the held atoms' places were set beforehand, with our DFT code, another plane-wave PAW code.", "dft": "Plane-wave PAW DFT in VASP 6.6.1, with a cutoff of 500 eV, the Γ point alone, Gaussian smearing of 0.01 eV and a dipole correction. Each gas is one molecule in a box, at the same cutoff. The PAW datasets are VASP's C_GW_new, F_GW_new, H_GW, O_GW_new and Si, whose projectors are applied in real space on slabs. Structures were converged on r²SCAN+rVV10's own forces, to 0.03 eV/Å unless a doubt says otherwise, by our optimiser, in which a learned potential only chooses the next point. Each energy is then a single point from a fresh start, with its total moment held at a whole number. Where a closed shell on a slab had orbitals that polarise easily, or a narrow gap, a start with opposed moments was tried too, and a triplet if that won, if the gap was narrow or, in r²SCAN+rVV10, if one atom had filled and empty levels close together. A molecule with a small gap was tried at other total moments. Other methods began from r²SCAN+rVV10's moments, and on a slab kept an open shell's total. The lowest state is given, and that search can miss a lower one. The values in HSE06-D3(BJ), rev-vdW-DF2 and RPBE are such single points on r²SCAN+rVV10's structures, and not those methods' own minima or saddles. RPBE has no dispersion term, so can put a state that dispersion binds, as it does a large adsorbed molecule, far too high. Short launches in RPBE start each run, seed its spins, and print the charges of r²SCAN+rVV10's orbitals, which they then hold still. Their energies and forces, of which VASP can warn, aren't used. HSE06's exact exchange is on VASP's coarser grid (PRECFOCK = Fast), which by an estimate puts about 1% of such cases off by 0.02 to 0.05 eV, or over 10% of a small value.", "search": "Paths were searched with the potential PET-MAD (PET-MAD-S 1.6, learned from r²SCAN without spin), with D3(BJ) added. From 2 choices of reacting atoms it relaxed 106 poses with the bonds half made, tried to climb from 12 of them to saddles, and drove the bonds from 10 other starts, and found 22 paths, repeats included. 4 of the lowest paths were then tried in DFT. The record gives one that runs downhill from the gas if there is one, and otherwise the lowest, preferring those without side reactions. Each saddle has a negative curvature in DFT, and was followed down on both sides. A lower path, or another reaction altogether, may exist. Any barrier between the gas and the path's start wasn't searched for in DFT. Beside those counts, a second search from 28 new starts, with another learned potential, offered DFT two further paths. The path that is given came from it. The lowest product was also sought by a second search, from new starts.", "clusters": "A value “on a cluster” is the slab's in HSE06-D3(BJ), plus the named method's less HSE06-D3(BJ)'s on C2H9FO2Si, which is cut from each structure around the reacting atoms, with H on its 2 cut bonds. A gas is its own cluster. Those runs are PySCF's, all-electron and scalar-relativistic (X2C), with density fitting and no counterpoise correction. The functionals are in x2c-TZVPPall with added diffuse functions, and the VV10 and rVV10 terms are evaluated on densities that were converged without them. CCSD(T) is on restricted Hartree–Fock orbitals in x2c-TZVPPall, with a frozen core, and without the empty natural orbitals that MP2 and HSE06 hardly fill. MP2 adds those orbitals and the step to x2c-QZVPPall with diffuse functions, without extrapolating. Whatever the cluster leaves out, such as most of a molecule's binding by dispersion, stays the hybrid's. As a test of the cut, the change from r²SCAN+rVV10 to HSE06-D3(BJ) in the barrier differs by 0.01 eV between cluster and slab, or 0% of that value. In six steps of deposition, ωB97M-V's values on a cluster lay a mean 0.07 eV (6%) from its values on the whole slab in our DFT code, mostly binding more, and 0.19 eV (25%) for one adsorption.", "zero_point_terms": "They are harmonic, from the vibrations of 13 atoms at and around the reacting bonds, with all the others held. DFT's are from central differences of 0.03 Å, which soften the turning of an X–H, so that a free H₂'s or HF's reads up to about 200i cm⁻¹. "}, "known_errors": ["Where 17 saddles from the same search were set against experiments, mostly for small molecules on silicon and metals, r²SCAN+rVV10's energy from the gas was off by 0.38 eV on average (70% of their mean size), and too low in 16. Against seven measured activation energies of eliminations from silanes, halodisilanes and germanes in the gas, r²SCAN+rVV10 with zero-point terms was off by 0.18 eV on average (8%), and missed our mark on the changes between like reactions (0.28 eV off, or about 100% of their mean size). On those molecules ωB97M-V (7%) and CCSD(T) (5%) met our marks. The highest step of one atom's removal didn't predict the measured activation energies of eight whole etches of Si and SiO₂, and missed our mark. Three of those, all by halogens or their atoms, had a stage for which no path to a stable product was found, and the other five were off by 0.8 eV on average (about 80%). These checks, and any counts of repeated searches, are from calculations in our DFT code, another code. The quickest 26 of 28 steps that were searched afresh in both codes had the same sort of outcome, though in one a search found only a part of the path. Their r²SCAN+rVV10 barriers and other energies differed by a mean 0.018 eV (under 2%), and by at most 0.05 eV but for two reaction energies (0.13 and 0.28 eV), whose searches probably found different products. The other 2 weren't compared.", "In a random 44 steps with a whole barrier, a harder search from another seed moved that by a mean 0.04 eV (3%), and lowered no highest saddle by over 0.05 eV, but in two it found only a barrier 0.3 or 0.5 eV (5 or 48%) higher. Of eight with a partial or stray path, it lowered one by 1.05 eV (75% of those barriers' mean). Of 11 with no barrier, it gave a saddle in one. ", "Energies are electronic ones, extrapolated to no smearing, with no zero-point, thermal or entropy terms and no spin–orbit coupling. They hold for this slab and coverage, and the slab's size wasn't varied for this case."], "doubts": ["This is one patch of 1.5 nm² of one glass, whose sites differ from each other and from other patches'. It has strained small rings, and hollows about 5 Å deep. Its CH₃ are crowded, so taking one off can also release strain."], "reacting_bonds": {"mechanism_searched": "The reacting Si atom gains F, and the C atom from which it parts gains H.", "site_and_mechanism": "directly", "bonds_to_form": ["Si72–F114", "C98–H115"], "bonds_to_break": ["F114–H115", "Si72–C98"]}, "outcome": "One saddle was found on the path.", "values": [{"quantity": "barrier", "definition": "The energy of the saddle less that of the path's start.", "eV": {"r²SCAN+rVV10": 1.77, "CCSD(T) on a cluster": 2.08, "HSE06-D3(BJ)": 1.93, "rev-vdW-DF2": 1.74, "RPBE": 2.0, "ωB97M-V on a cluster": 1.93}, "agreement": "The slab's 3 methods with dispersion span 0.19 eV, or 11% of r²SCAN+rVV10's value.", "zero_point_term_to_add_eV": {"r²SCAN+rVV10": -0.06}}, {"quantity": "saddle's energy from the gas", "definition": "The energy of the saddle less that of the reactants apart. It's negative where the saddle lies below the gas's level.", "eV": {"r²SCAN+rVV10": 1.34, "CCSD(T) on a cluster": 1.74, "HSE06-D3(BJ)": 1.54, "rev-vdW-DF2": 1.35, "RPBE": 1.82, "ωB97M-V on a cluster": 1.56}, "agreement": "The slab's 3 methods with dispersion agree on the sign, and span 0.20 eV, or 15% of r²SCAN+rVV10's value. RPBE, without dispersion, has the same sign as r²SCAN+rVV10.", "zero_point_term_to_add_eV": {"r²SCAN+rVV10": 0.01}}, {"quantity": "reverse barrier", "definition": "The energy of the saddle less that of the path's end.", "eV": {"r²SCAN+rVV10": 3.76, "CCSD(T) on a cluster": 4.1, "HSE06-D3(BJ)": 3.81, "rev-vdW-DF2": 3.64, "RPBE": 4.32, "ωB97M-V on a cluster": 3.9}, "agreement": "The slab's 3 methods with dispersion span 0.17 eV, or 5% of r²SCAN+rVV10's value.", "zero_point_term_to_add_eV": {"r²SCAN+rVV10": -0.03}}, {"quantity": "adsorption energy"}, {"quantity": "reaction energy", "definition": "The energy of the products apart less that of the reactants apart. It's negative where the step releases energy. The surface after was relaxed from this path's end, and may not be in its lowest form.", "eV": {"r²SCAN+rVV10": -2.34, "CCSD(T) on a cluster": -2.28, "HSE06-D3(BJ)": -2.18, "rev-vdW-DF2": -2.22, "RPBE": -2.57, "ωB97M-V on a cluster": -2.25}, "agreement": "The slab's 3 methods with dispersion agree on the sign, and span 0.16 eV, or 7% of r²SCAN+rVV10's value. RPBE, without dispersion, has the same sign as r²SCAN+rVV10.", "zero_point_term_to_add_eV": {"r²SCAN+rVV10": 0.01}}, {"quantity": "reaction energy before anything leaves", "definition": "The energy of the path's end less that of the reactants apart.", "eV": {"r²SCAN+rVV10": -2.42, "CCSD(T) on a cluster": -2.36, "HSE06-D3(BJ)": -2.26, "rev-vdW-DF2": -2.29, "RPBE": -2.5, "ωB97M-V on a cluster": -2.33}, "agreement": "The slab's 3 methods with dispersion agree on the sign, and span 0.16 eV, or 7% of r²SCAN+rVV10's value. RPBE, without dispersion, has the same sign as r²SCAN+rVV10.", "zero_point_term_to_add_eV": {"r²SCAN+rVV10": 0.04}}, {"quantity": "desorption energy of what leaves", "definition": "The energy of the products apart less that of the path's end. It includes the surface's relaxation afterwards, and no barrier to it was searched for.", "eV": {"r²SCAN+rVV10": 0.08, "CCSD(T) on a cluster": 0.08, "HSE06-D3(BJ)": 0.09, "rev-vdW-DF2": 0.07, "RPBE": -0.07, "ωB97M-V on a cluster": 0.08}, "agreement": "The slab's 3 methods with dispersion agree on the sign, and span 0.02 eV. RPBE, without dispersion, has the opposite sign to r²SCAN+rVV10.", "zero_point_term_to_add_eV": {"r²SCAN+rVV10": -0.03}}], "notes": ["A separate search over sites and conformers found no product of this equation alone that lies more than 0.05 eV below this path's."], "states": {"about": "All of these are r²SCAN+rVV10's, unless a key names another method. An atom's number is its place in the cell, and a bonded neighbour is any atom within about 1.3 times the sum of the covalent radii, which at a saddle can be a mere contact. Energies count from the surface before the step, with any arriving gas far away. An imaginary wavenumber is from DFT's curvature along a direction that the optimiser's model gave, so its size is roughly a lower limit. Stiff vibrations are the harmonic ones above 1300 cm⁻¹, of the atoms around the reacting bonds alone. A slab's gap and edges are those of the whole thin slab at its k-points, surface states and underside included, so they aren't the material's own. Where a molecule has no bound empty level, its LUMO is a state of its box. The dipole is the whole cell's, and is positive where its positive end is on top. Bader's charges are from VASP's smooth valence density, in basins that critic2 found, and in tests lay up to 0.23 e from those of our DFT code (about 6% of Si's, and 10% of H's). ", "in_order": [{"state": "the surface before the step", "is": "a minimum", "lengths_Å": {"Si72–C98": 1.84}, "bonded_neighbours_Å": {"Si72": "O60 1.64, O70 1.65, C98 1.84, C110 1.85", "C98": "H101 1.08, H100 1.09, H99 1.09, Si72 1.84"}, "bader_charges_e": {"Si72": 3.02, "C98": -0.78}, "gap_eV": {"r²SCAN+rVV10": 6.14, "HSE06-D3(BJ)": 6.96}, "band_edges_from_the_vacuum_eV": {"r²SCAN+rVV10": {"highest_filled": -7.25, "lowest_empty": -1.11}, "HSE06-D3(BJ)": {"highest_filled": -7.94, "lowest_empty": -0.98}}, "dipole_e_Å": 0.11}, {"state": "the arriving gas", "is": "a molecule of HF", "lengths_Å": {"F114–H115": 0.92}, "stiff_vibrations_per_cm": [4055], "bonded_neighbours_Å": {"F114": "H115 0.92", "H115": "F114 0.92"}, "bader_charges_e": {"F114": -0.77, "H115": 0.77}, "homo_lumo_gap_eV": {"r²SCAN+rVV10": 9.72, "HSE06-D3(BJ)": 10.73}}, {"state": "the path's start", "is": "a minimum", "lengths_Å": {"Si72–F114": 3.73, "C98–H115": 4.14, "F114–H115": 0.94, "Si72–C98": 1.84}, "bonded_neighbours_Å": {"Si72": "O60 1.64, O70 1.67, C98 1.84, C110 1.84", "C98": "H101 1.08, H100 1.09, H99 1.09, Si72 1.84", "F114": "H115 0.94", "H115": "F114 0.94"}, "bader_charges_e": {"Si72": 3.01, "C98": -0.71, "F114": -0.81, "H115": 0.77, "sum over the atoms from the gas": -0.04}, "gap_eV": {"r²SCAN+rVV10": 6.31, "HSE06-D3(BJ)": 7.17}, "dipole_e_Å": -0.18}, {"state": "the saddle", "is": "a saddle", "energy_eV": 1.34, "lengths_Å": {"Si72–F114": 2.03, "C98–H115": 1.25, "F114–H115": 1.28, "Si72–C98": 2.08}, "angles_deg": {"H115–F114–Si72": 61, "C98–Si72–F114": 76, "F114–H115–C98": 164, "Si72–C98–H115": 59}, "imaginary_wavenumber_per_cm": 623, "bonded_neighbours_Å": {"Si72": "O70 1.63, O60 1.68, H115 1.79, C110 1.84, C98 2.08, F114 2.03", "C98": "H101 1.08, H99 1.09, H100 1.10, H115 1.25, Si72 2.08", "F114": "Si72 2.03", "H115": "C98 1.25, Si72 1.79"}, "bader_charges_e": {"Si72": 3.05, "C98": -0.66, "F114": -0.8, "H115": 0.41}, "gap_eV": {"r²SCAN+rVV10": 6.39, "HSE06-D3(BJ)": 7.33}, "dipole_e_Å": -0.16}, {"state": "the path's end", "is": "a minimum", "energy_eV": -2.42, "lengths_Å": {"Si72–F114": 1.6, "C98–H115": 1.09, "F114–H115": 4.65, "Si72–C98": 5.35}, "bonded_neighbours_Å": {"Si72": "F114 1.60, O60 1.62, O70 1.63, C110 1.83", "C98": "H101 1.09, H100 1.09, H99 1.09, H115 1.09", "F114": "Si72 1.60", "H115": "C98 1.09"}, "bader_charges_e": {"Si72": 3.14, "C98": 0.03, "F114": -0.86, "H115": -0.05}, "gap_eV": {"r²SCAN+rVV10": 6.43, "HSE06-D3(BJ)": 7.39}, "dipole_e_Å": 0.13}, {"state": "the surface after the step", "is": "a minimum", "lengths_Å": {"Si72–F114": 1.6}, "stiff_vibrations_per_cm": [1438, 1441, 3038, 3118, 3132], "bonded_neighbours_Å": {"Si72": "F114 1.60, O60 1.62, O70 1.63, C110 1.83", "F114": "Si72 1.60"}, "bader_charges_e": {"Si72": 3.14, "F114": -0.86}, "gap_eV": {"r²SCAN+rVV10": 6.44, "HSE06-D3(BJ)": 7.39}, "band_edges_from_the_vacuum_eV": {"r²SCAN+rVV10": {"highest_filled": -7.56, "lowest_empty": -1.12}, "HSE06-D3(BJ)": {"highest_filled": -8.39, "lowest_empty": -1.0}}, "dipole_e_Å": 0.12}, {"state": "the leaving gas", "is": "a molecule of CH₄", "lengths_Å": {"C98–H115": 1.09}, "bonded_neighbours_Å": {"C98": "H100 1.09, H115 1.09, H101 1.09, H99 1.09", "H115": "C98 1.09"}, "bader_charges_e": {"C98": -0.03, "H115": 0.0}, "homo_lumo_gap_eV": {"r²SCAN+rVV10": 9.68, "HSE06-D3(BJ)": 10.15}}]}, "structures": {"about": "Positions in Å of the reacting groups and the atoms that hold them, with the vacuum along +z. The minima and saddles are r²SCAN+rVV10's. The slab is periodic in its plane, so two bonded atoms may be printed a cell apart.", "the saddle": "O60 8.08 6.05 13.15; O70 9.70 7.14 14.89; Si72 8.41 6.14 14.80; C98 9.34 4.29 14.62; H99 10.13 4.58 13.94; H100 9.71 3.47 15.24; H101 8.50 3.89 14.05; C110 6.74 6.51 15.49; F114 8.83 5.59 16.71; H115 9.19 4.83 15.74", "the path's end": "O60 8.00 5.93 13.02; O70 9.69 6.78 14.92; Si72 8.44 5.80 14.56; C98 10.09 3.06 18.85; H99 11.16 3.04 19.05; H100 9.63 2.16 19.26; H101 9.93 3.09 17.78; C110 7.02 6.09 15.68; F114 9.05 4.32 14.72; H115 9.64 3.93 19.32"}, "run_times": ["search for the step's paths with the learned potential PET-MAD and D3(BJ) (115 atoms): 2,035 s on 16 vCPUs (AMD EPYC).", "starts for a second search with the learned potential PET-MAD and D3(BJ) (115 atoms): 512 s on 8 vCPUs (AMD EPYC).", "searches for saddles and their ends with a learned potential, and not DFT (115 atoms): 24 s on one shared H100.", "single points on a second search's paths with the learned potential PET-MAD and D3(BJ) (115 atoms): 178 s on 4 vCPUs (AMD EPYC).", "search for the lowest product with the learned potential PET-MAD and D3(BJ) (115 atoms): 404 s on 16 vCPUs (AMD EPYC).", "first guesses at the step's saddles with the learned potential PET-MAD and D3(BJ) (115 atoms): 445 s on 16 vCPUs (AMD EPYC).", "relaxations with a learned potential, and not DFT (110 atoms): 26 s on one shared H100.", "checks of the proposed structures with the learned potential PET-MAD and D3(BJ) (115 atoms): 46 s on 8 vCPUs (AMD EPYC).", "single points of a molecule or a capped cluster in HSE06-D3(BJ), ωB97M-V, r²SCAN+rVV10, in a triple-zeta basis, in PySCF, 7 runs (2 to 15 atoms): 10 to 95 s each on 8 vCPUs (AMD EPYC, Intel Xeon).", "CCSD(T) of a molecule or a capped cluster in a triple-zeta basis, with MP2 in a quadruple-zeta one, in PySCF, 7 runs (2 to 15 atoms): 10 to 177 s each on 8 vCPUs (AMD EPYC, Intel Xeon)."]}